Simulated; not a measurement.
{"kind": "a ferroelectric domain wall's energy and its barrier to moving", "material": "GaP", "phase": "wurtzite (P6₃mc), whose non-polar parent has flat hexagonal layers. That phase is assumed, and needn't be the stable one, nor switch in practice", "condition": "on its own relaxed lattice", "wall": "180° wall on (21-30), an IDB* with a kink every 2½ cells, whose step moves those kinks", "method": "Plane-wave PAW DFT at 0 K, with no applied field and no zero-point energy, in our DFT code, whose builds are named with the runs below. The main method is r²SCAN+rVV10, on whose forces the structures were relaxed. The periodic cell has 108 sites and two walls, and is 34 Å long. Its first two vectors are the single domain's, and its third was free. The two domains were joined at a plane and relaxed, from 3 starts. The learned potential PET-MAD then relaxed 15 shaken or shifted copies of one wall, and found no other low form that passed our tests. The step is a climbing elastic band of 7 images, on which one wall moves by 1.25 Å to its next like place, everywhere at once. PET-MAD relaxed 4 starting paths, and DFT 2 of them, with steps that the potential proposed. All that was done again in r²SCAN and PBEsol, each from its own relaxed crystal. The values in LDA and HSE06 are single points on the main method's structures, stretched to each one's own lattice, which tend to agree better than separate relaxations would. Our DFT code's energies are on a 3×2×1 k-mesh through Γ, where the relaxations had it shifted, at a cutoff of 360 eV (300 in HSE06). Its search for lower electronic states was on for each of those points, which were closed shells, without spin. A real wall moves far more easily, by small nuclei and with the help of heat.", "numerical_checks": "In a few early wurtzites and PbTiO₃, VASP's wall energies and barriers on the same structures lay within 3% of these. In 19 walls a search three times as wide changed no energy by over 0.1%, and lowered no barrier by over 3.4 mJ/m² (7%). In short cells of 17 wurtzites and PbTiO₃ the RPA's wall energies lay 3 to 14% over r²SCAN's, and its barriers within 9%. In AgI, CuI and CuBr its energies were 25 to 290% higher, and its barriers up to 41%. In nine fluorites its energies lay within 3%, but for the Pbca wall's, which were about 10 mJ/m² (35 to 71%) lower, and its barriers were up to 54% higher. In longer cells GaN's values moved by under 1%, and the energy and barrier of PbTiO₃'s 90° wall by 1.5 and 11%.", "series": ["Domain walls in GaP, on its own relaxed lattice, changing the wall", "The 180° wall on (21-30), an IDB* with a kink every 2½ cells, whose step moves those kinks, in bulk GaP that is strained across its polar axis, changing the biaxial strain", "The 180° wall on (21-30), an IDB* with a kink every 2½ cells, whose step moves those kinks, in crystals of the wurtzite family on their own lattices, changing the crystal"], "lab_check": "No measured barrier or binding energy was found, nor any directly measured wall energy, so those are unchecked. The main method met five of six marks on walls' structure and gap, which were set beforehand. At GaN's (10-10) wall one domain's Ga layers lie 7.5 pm along c from the other's N layers, against a measured 8 ± 1 (7% less), and the wall expands by 4.7 pm, against 0 ± 4, which is the miss (1.7% of the planes' spacing; Labat et al., doi:10.1021/acsnano.5b03857). That plane is lower than (11-20), as is seen. The gap there is unchanged within 0.4%, where luminescence suggests a fall of 0.55% (arXiv:1607.04036). That met its mark only barely, so small changes of a gap shouldn't be trusted. In GaN with 31% Sc, the steps between facing columns are 2% larger for the metals, and 15% smaller for N, than those imaged in a film that its authors modelled at that share (arXiv:2312.08645).", "wall_energy_mJ_per_m2": {"r²SCAN+rVV10": 306.8, "r²SCAN": 286.5, "PBEsol": 272.3, "LDA": 295.8, "HSE06": 274.0}, "barrier_to_one_step_mJ_per_m2": {"r²SCAN+rVV10": 196.0, "r²SCAN": 196.0, "PBEsol": 186.7, "LDA": 195.2, "HSE06": 195.0}, "agreement": "The methods agree on the sign of the wall's energy, and span 11% of the largest value. The methods agree on the sign of the barrier, and span 5% of the largest value.", "frame": "The wall lies in the xy plane, with the domain A above it and B below, and a step moves it upwards, so that B grows. From the non-polar parent, A's cations are shifted against its anions towards +x, and B's towards −x, and at a 90° wall both towards +z as well. A row is a line of atoms along x.", "in_r²SCAN+rVV10": {"single_domain": {"lattice_Å": {"a": 3.831, "c": 6.322}, "change_of_polarisation_as_the_wall_passes_by_Berry_phases_µC_per_cm2": 189.3}, "expansion_across_the_wall_pm": 9, "offset_of_A's_cation_lattice_from_B's_along_x_and_y_pm": [97, 0], "rows_across_the_wall": {"columns": "element, height above the wall (Å), shift along x (Å) from the middle of its three anions in the basal plane and the two along c", "rows": ["Ga -7.9 -0.798", "Ga -7.1 -0.798", "Ga -6.7 -0.798", "Ga -5.9 -0.798", "Ga -5.4 -0.802", "Ga -4.6 -0.800", "Ga -4.2 -0.804", "Ga -3.3 -0.805", "Ga -2.9 -0.809", "Ga -2.1 -0.806", "Ga -1.7 -0.676", "Ga -0.8 -0.674", "Ga -0.4 -0.680", "Ga 0.4 0.680", "Ga 0.8 0.674", "Ga 1.7 0.676", "Ga 2.1 0.806", "Ga 2.9 0.809", "Ga 3.3 0.805", "Ga 4.2 0.804", "Ga 4.6 0.801", "Ga 5.4 0.802", "Ga 5.9 0.798", "Ga 6.7 0.799", "Ga 7.1 0.798", "Ga 7.9 0.798", "Ga 8.4 0.798"]}, "bonds_and_charges": {"about": "An ion's neighbours are the counter-ions within 1.27 times the mean of its three shortest bonds.", "in_a_domain": {"Ga": {"ions_by_number_of_neighbours": {"4": 2}, "shortest_mean_longest_bond_Å": [2.351, 2.354, 2.363], "least_and_most_Bader_charge": [0.93, 0.93]}, "P": {"least_and_most_Bader_charge": [-0.93, -0.93]}}, "within_2.9_Å_of_the_wall": {"Ga": {"ions_by_number_of_neighbours": {"4": 8}, "shortest_mean_longest_bond_Å": [2.325, 2.349, 2.374], "least_and_most_Bader_charge": [0.93, 0.94]}, "P": {"least_and_most_Bader_charge": [-0.94, -0.92]}}, "the_same_at_the_top_of_the_step": {"Ga": {"ions_by_number_of_neighbours": {"3": 1, "4": 8}, "shortest_mean_longest_bond_Å": [2.306, 2.344, 2.395], "least_and_most_Bader_charge": [0.92, 0.95]}, "P": {"least_and_most_Bader_charge": [-1.03, -0.91]}}}, "step": {"wall's_area_in_the_cell_Å2": 64.1, "images'_energies_meV": [0, 323, 781, 614, 610, 781, 446, 55, 0], "share_of_the_step's_dipole_by_formal_charges": [0.0, 0.11, 0.29, 0.42, 0.58, 0.71, 0.86, 0.97, 1.0], "furthest_move": "Ga, by 0.98 Å", "order": "The cell's 2 moving rows go one after another.", "field_that_would_tilt_every_image_below_the_start_to_first_order_MV_per_cm": 32.0}}, "in_r²SCAN": {"lattice_Å": {"a": 3.843, "c": 6.338}, "change_of_polarisation_as_the_wall_passes_by_Berry_phases_µC_per_cm2": 188.0}, "in_PBEsol": {"lattice_Å": {"a": 3.833, "c": 6.319}, "change_of_polarisation_as_the_wall_passes_by_Berry_phases_µC_per_cm2": 189.0}, "band_edges": {"about": "On the k-mesh, with the potentials lined up in the middles of the domains.", "r²SCAN+rVV10": {"gap_of_a_single_domain_eV": 1.733, "gap_of_the_cell_with_walls_eV": 1.741, "shifts_of_its_valence_and_conduction_edges_eV": [-0.02, -0.02]}, "HSE06": {"gap_of_a_single_domain_eV": 2.134, "gap_of_the_cell_with_walls_eV": 2.144, "shifts_of_its_valence_and_conduction_edges_eV": [-0.03, -0.02]}}, "structure_in_r²SCAN+rVV10": {"about": "The atoms within 5.5 Å of the plane where the domains were joined, in Å.", "cell": [[6.322, 0.0, 0.0], [0.0, 10.136, 0.0], [-0.001, 3.622, 34.035]], "atoms": ["Ga 2.749 2.172 -5.483", "P 0.388 2.175 -5.471", "Ga -0.411 6.524 -4.641", "P 3.549 6.514 -4.642", "Ga 2.748 8.684 -4.227", "P 0.387 8.693 -4.212", "Ga -0.415 2.910 -3.384", "P 3.557 2.904 -3.400", "Ga 2.744 5.061 -2.974", "P 0.395 5.073 -2.975", "Ga -0.416 9.425 -2.120", "P 3.563 9.403 -2.141", "Ga 2.748 1.425 -1.782", "P 0.377 1.451 -1.737", "Ga -0.411 5.843 -0.917", "P 3.546 5.797 -0.902", "Ga 2.746 7.944 -0.505", "P 0.384 7.980 -0.466", "Ga 0.562 2.190 0.509", "P 2.924 2.154 0.470", "Ga 3.720 4.292 0.919", "P -0.237 4.337 0.904", "Ga 0.560 8.710 1.785", "P 2.931 8.683 1.741", "Ga 3.723 0.710 2.124", "P -0.256 0.732 2.145", "Ga 0.564 5.073 2.976", "P 2.913 5.062 2.977", "Ga 3.723 7.224 3.388", "P -0.249 7.231 3.404", "Ga 0.560 1.451 4.231", "P 2.920 1.442 4.216", "Ga 3.719 3.611 4.643", "P -0.241 3.622 4.644", "Ga 0.559 7.964 5.486", "P 2.921 7.960 5.475"]}, "run_times": ["r²SCAN+rVV10 relaxation of the unit cell in our DFT code, with starts or steps proposed by the learned potential PET-MAD, and its Berry phases (4 atoms): 29 s on 8 vCPUs (AMD EPYC).", "r²SCAN+rVV10 relaxations and elastic bands of a clean wall in our DFT code, with starts or steps proposed by the learned potential PET-MAD (108 atoms): 2,581 s on 16 vCPUs (Intel Xeon).", "r²SCAN+rVV10 single points in our DFT code, with a search for lower electronic states (108 atoms): 196 s on 16 vCPUs (AMD EPYC).", "LDA relaxation of the unit cell in our DFT code, with starts or steps proposed by the learned potential PET-MAD, and its Berry phases (4 atoms): 89 s on 8 vCPUs (Intel Xeon).", "LDA single points in our DFT code, with a search for lower electronic states (108 atoms): 46 s on 16 vCPUs (AMD EPYC).", "HSE06 relaxation of the unit cell in our DFT code, with starts or steps proposed by the learned potential PET-MAD (4 atoms): 53 s on 8 vCPUs (Intel Xeon).", "HSE06 single points in our DFT code, with a search for lower electronic states (108 atoms): 1,023 s on 16 vCPUs (AMD EPYC).", "r²SCAN relaxation of the unit cell in our DFT code, with starts or steps proposed by the learned potential PET-MAD, and its Berry phases (4 atoms): 24 s on 8 vCPUs (AMD EPYC).", "r²SCAN relaxations and elastic bands of a clean wall in our DFT code, with starts or steps proposed by the learned potential PET-MAD (108 atoms): 896 s on 16 vCPUs (Intel Xeon).", "r²SCAN single points in our DFT code, with a search for lower electronic states (108 atoms): 68 s on 16 vCPUs (AMD EPYC).", "PBEsol relaxation of the unit cell in our DFT code, with starts or steps proposed by the learned potential PET-MAD, and its Berry phases (4 atoms): 27 s on 8 vCPUs (AMD EPYC).", "PBEsol relaxations and elastic bands of a clean wall in our DFT code, with starts or steps proposed by the learned potential PET-MAD (108 atoms): 1,113 s on 16 vCPUs (AMD EPYC).", "PBEsol single points in our DFT code, with a search for lower electronic states (108 atoms): 111 s on 16 vCPUs (Intel Xeon)."]}